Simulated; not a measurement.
{"formula": "Ba8IrPt2In", "space_group": "P2/m", "property": "magnetic ground state among collinear orders", "method": {"name": "r²SCAN", "program": "dft", "known_error": "On metals with no moment on V to Ni or in an f shell in our tests, it told rightly whether a magnet has a net moment or is an antiferromagnet in 4 of 7, gave moments to 7 of 18 that have no magnetic order, and made weak magnets' moments several times too large. Its competing phases and elements may have used any of our builds. Put on one zero, their energies agreed within 0.13 meV per atom in nine of ten, but about one magnetic run in fifty ended in another state."}, "notes": ["The moments are spins alone, and a site's is that within a sphere whose radius is about 0.4 of its atom's shortest bond.", "The values with spin–orbit coupling rest on a further run, with no atom moved and the spins started along c. All the others leave it out."], "caution": "Some of these results are doubtful; see the notes after them.", "structure": {"cell": {"a": 7.549, "b": 9.703, "c": 7.599, "beta": 91.22}, "sites": [["Ba", "2m", 0.2833, 0, 0.6968], ["Ba", "2n", 0.3066, 0.5, 0.6667], ["Ba", "4o", 0.2128, 0.2206, 0.1908], ["Ir", "1a", 0, 0, 0], ["Pt", "2l", 0.5, 0.244, 0.5], ["In", "1b", 0, 0.5, 0]], "relaxed_in": "r²SCAN", "starting_structure": "a calculated one from the Alexandria database"}, "values": {"magnetic_order": "ferromagnetic", "kind_of_order_is_decided_in_this_method": false, "net_moment_μB_per_formula_unit": 0.36, "magnetisation_T": 0.008, "site_moments_μB": {"In": 0.07}, "spin_polarisation_at_fermi_level_percent": -11, "with_spin_orbit": {"net_spin_moment_μB_per_formula_unit": 0.63}, "without_it_on_the_same_k_points": {"net_spin_moment_μB_per_formula_unit": 0.6}, "list_of_orders": [{"order": "parallel spins", "energy_meV_per_magnetic_atom": 0}, {"order": "no moments", "energy_meV_per_magnetic_atom": 4.0}]}, "ground_state": {"method": "r²SCAN", "program": "dft", "energy_above_hull_meV_per_atom": 68}, "notes_on_the_results": {"notes": ["By their coarse meshes of k-points, the list's energies can be several meV off.", "The polarisation is averaged over about 0.1 eV, and is negative since it favours the minority spin.", "The magnetic order is undecided, since no order with opposed spins was tried. The values are for parallel spins. DFT often gives a metal weak moments that the real one lacks, so this one's may not be real.", "This is the lowest state found from two collinear starts. The list's distances and energies, per In, are from rougher runs with fewer k-points, on the structure relaxed from parallel spins. With the two compared states relaxed and with the full k-points, the best other state lies 1.5 meV per In higher. Most of the moment lies outside the spheres of the atoms that count as magnetic, so these energies aren't couplings between those atoms' spins.", "Its states at the Fermi level have no value with spin–orbit coupling, since the ground state and the further runs with it and without it don't all have the same net moment, which may or may not be the coupling's doing."]}}